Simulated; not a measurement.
{"formula": "Rb4Cu2BiAs", "space_group": "Amm2", "property": "spin–orbit splittings at the band edges", "method": {"name": "r²SCAN with spin–orbit coupling", "program": "dft", "known_error": "In our tests on 11 semiconductors with no atom heavier than tellurium, r²SCAN's split-off energies were typically 5% under the measured ones (in Carrier and Wei, arXiv:cond-mat/0403409), while its gaps are usually too narrow, and its spin splittings have had only one test against measurement (Sakano et al., arXiv:1205.3005)."}, "notes": ["The bands, and so the gap, were made self-consistent with spin–orbit coupling, with no atom moved.", "Coordinates of k are in the reciprocal axes of the conventional cell."], "caution": "The crystal's structure or ground state is in some doubt; see the notes after the results.", "structure": {"cell": {"a": 6.43, "b": 10.833, "c": 7.703}, "sites": [["Rb", "4d", 0, 0.1584, 0], ["Rb", "4e", 0.5, 0.1735, 0.3245], ["Cu", "4c", 0.2945, 0, 0.6879], ["Bi", "2a", 0, 0, 0.4577], ["As", "2b", 0.5, 0, 0.9325]], "relaxed_in": "r²SCAN+rVV10", "starting_structure": "a calculated one from the Open Quantum Materials Database"}, "values": {"r²SCAN_gap_without_the_coupling_eV": 1.09, "r²SCAN_gap_with_the_coupling_eV": 0.97, "valence_top_at": "near k = (0.5, 0.27, 0.44)", "conduction_bottom_at": "Γ", "valence_spin_splitting_meV": 56, "valence_spin_splitting_coefficient_α_eV_Å": 0.57, "conduction_spin_splitting_meV": 0, "conduction_spin_splitting_coefficient_α_eV_Å": 0.06}, "ground_state": {"method": "r²SCAN+rVV10", "program": "dft", "energy_above_hull_meV_per_atom": 35, "magnetic_order": "none"}, "notes_on_the_results": {"notes": ["Without the coupling, the valence edge at the zone-boundary point k = (0.5, 0.5, 0.5) has three levels within 488 meV. With it, the second pair of levels there lies 385 meV lower than the first, and the third 603 meV lower. The closest fit to one threefold level has a split-off energy of 267 meV. That doesn't count as a value, since levels so far apart may be unrelated, and fit by chance.", "Without the coupling, the conduction edge isn't a threefold level that lies clear of the other bands, so it gets no split-off energy.", "Spins at the valence edge: the band's two branches lie 56 meV apart. The edge lies 0.142 Å⁻¹ from the zone-boundary point k = (0.5, 0.5, 0.5), where time reversal makes them meet, and 24 meV higher than the band there. Near that point they part by 2αk, with a linear coefficient α of 0.57 eV Å roughly along [0 0 1], 0.13 along [1 0 0], and next to nothing at right angles to both. The edge's offset is partly in a direction with less splitting, and parts the levels only as 0.063 Å⁻¹ would at the largest α. The spins keep mostly to one axis, along [1 0 0]. Their component along it makes up 98% of their squared length, with each direction of k weighted by its splitting squared. Rashba's pattern makes up 45% of the spins' squared length, with the same weights.", "Spins at the conduction edge: the band's two branches lie within 1 meV of each other. Near Γ they part by 2αk, with a linear coefficient α of 0.06 eV Å along [1 0 0] and next to nothing across it. The spins keep mostly to one axis, along [0 1 0]. Their component along it makes up 100% of their squared length, with each direction of k weighted by its splitting squared. Rashba's pattern makes up 44% of the spins' squared length, with the same weights.", "The remaining notes are on the crystal's structure and ground state.", "At its size, the gap in r²SCAN+rVV10 is typically 20 to 40% too narrow, by our tests, and can be under half the real one."]}, "run_times": {"this_property": ["r²SCAN single point, 2 runs (8 atoms): 13 s (36 k-points) and 29 s (144 k-points) on 4 vCPUs (Intel Xeon).", "r²SCAN single point with band energies, 2 runs (8 atoms, 36 k-points): 18 s (bands at 19 k-points) and 29 s (bands at 54 k-points) on 4 vCPUs (Intel Xeon).", "r²SCAN+SOC single point with band energies (8 atoms, 36 k-points, with a search for the band edges over many further k-points): 73 s on 16 vCPUs (Intel Xeon).", "Together these used 25 vCPU-minutes."]}}